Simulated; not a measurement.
{"series": "Ions by the loss of L from MoClL (L neutral), in the gas", "what_changes": "the ligand L", "about": "These values are gathered from the members' own records, and the series may have further members that aren't given here. A pair of members is compared in the methods that have both. The methods disagree on it if two put it in opposite orders, each by more than any stated margin, and it's otherwise too close to tell if one is within that margin. Signs are counted likewise. A percentage is null where the mean size is within the margin. Agreement between methods doesn't show that they're right.", "quantities": [{"quantity": "the threshold at 0 K of dissociative ionisation, in eV", "methods_and_checks": ["A threshold is the least energy that an electron has to bring for the parts at rest, with no barrier or resonance calculated, and a negative one means that the step gives out energy. Single points in PySCF, in a triple-zeta basis with diffuse functions (quadruple zeta for CCSD(T)), on ωB97X-D3(BJ) structures, with a shared spin–orbit shift and, unless the value is vertical, zero-point energy. A member may never have been made. Each ion has the lowest form that any start reached. Other isomers weren't searched for, and may lie lower. The check that follows covers only the members that are marked as within it. On 16 measured thresholds of dissociative ionisation (of halomethanes, three hydrides and three carbonyls), ωB97M-V is off by a mean of 0.25 eV (2.1%), which passes the limit of 3% that was set beforehand, as do its trends."], "members": [{"member": "e⁻ + MoCl(CO) → MoCl⁺ + CO + 2 e⁻ (L = CO, carbonyl)", "ωB97M-V": 9.33, "PBE0-D3(BJ)": 9.71, "r²SCAN-D4": 9.98, "B2GP-PLYP-D3(BJ)": 9.51, "CCSD(T)": 9.55}, {"member": "e⁻ + MoCl(PMe3) → MoCl⁺ + PMe3 + 2 e⁻ (L = PMe3, trimethylphosphine)", "ωB97M-V": 9.59, "PBE0-D3(BJ)": 9.89, "r²SCAN-D4": 10.01, "B2GP-PLYP-D3(BJ)": 9.82, "CCSD(T)": 9.86}, {"member": "e⁻ + MoCl(NCMe) → MoCl⁺ + MeCN + 2 e⁻ (L = NCMe, acetonitrile)", "note": "The quartet of MoCl(NCMe) lies too close to its sextet to be sure of its spin.", "ωB97M-V": 9.31, "PBE0-D3(BJ)": 9.62, "r²SCAN-D4": 9.84, "B2GP-PLYP-D3(BJ)": 9.49, "CCSD(T)": 9.56}], "agreement": {"margin": 0.05, "all methods": {"on_each_member's_sign": {"agree": 3, "disagree": 0}, "on_each_pair's_order": {"agree": 1, "disagree": 0, "too_close_to_tell": 2}}, "PBE0-D3(BJ) against ωB97M-V": {"on_each_member's_sign": {"agree": 3, "disagree": 0}, "on_each_pair's_order": {"agree": 2, "disagree": 0, "too_close_to_tell": 1}, "mean_difference": 0.33, "mean_absolute_difference_as_percent_of_the_mean_size": 3.5, "mean_absolute_difference_in_changes_between_members_as_percent_of_their_mean_size": 28.6}, "r²SCAN-D4 against ωB97M-V": {"on_each_member's_sign": {"agree": 3, "disagree": 0}, "on_each_pair's_order": {"agree": 1, "disagree": 0, "too_close_to_tell": 2}, "mean_difference": 0.533, "mean_absolute_difference_as_percent_of_the_mean_size": 5.7, "mean_absolute_difference_in_changes_between_members_as_percent_of_their_mean_size": 82.1}, "B2GP-PLYP-D3(BJ) against ωB97M-V": {"on_each_member's_sign": {"agree": 3, "disagree": 0}, "on_each_pair's_order": {"agree": 2, "disagree": 0, "too_close_to_tell": 1}, "mean_difference": 0.197, "mean_absolute_difference_as_percent_of_the_mean_size": 2.1, "mean_absolute_difference_in_changes_between_members_as_percent_of_their_mean_size": 17.9}, "CCSD(T) against ωB97M-V": {"on_each_member's_sign": {"agree": 3, "disagree": 0}, "on_each_pair's_order": {"agree": 2, "disagree": 0, "too_close_to_tell": 1}, "mean_difference": 0.247, "mean_absolute_difference_as_percent_of_the_mean_size": 2.6, "mean_absolute_difference_in_changes_between_members_as_percent_of_their_mean_size": 17.9}}}, {"quantity": "the threshold at 0 K of dissociative attachment, with the electron on what remains, in eV", "methods_and_checks": ["A threshold is the least energy that an electron has to bring for the parts at rest, with no barrier or resonance calculated, and a negative one means that the step gives out energy. Single points in PySCF, in a triple-zeta basis with diffuse functions (quadruple zeta for CCSD(T)), on ωB97X-D3(BJ) structures, with a shared spin–orbit shift and, unless the value is vertical, zero-point energy. A member may never have been made. Each ion has the lowest form that any start reached. Other isomers weren't searched for, and may lie lower. Thresholds of attachment aren't checked against measurements."], "members": [{"member": "e⁻ + MoCl(CO) → MoCl⁻ + CO (L = CO, carbonyl)", "note": "The quintet of MoCl⁻ lies too close to its septet to be sure of its spin.", "ωB97M-V": 0.21, "PBE0-D3(BJ)": 0.44, "r²SCAN-D4": 0.5, "B2GP-PLYP-D3(BJ)": 0.4, "CCSD(T)": 0.18}, {"member": "e⁻ + MoCl(PMe3) → MoCl⁻ + PMe3 (L = PMe3, trimethylphosphine)", "note": "The quintet of MoCl⁻ lies too close to its septet to be sure of its spin.", "ωB97M-V": 0.47, "PBE0-D3(BJ)": 0.61, "r²SCAN-D4": 0.53, "B2GP-PLYP-D3(BJ)": 0.71, "CCSD(T)": 0.49}, {"member": "e⁻ + MoCl(NCMe) → MoCl⁻ + MeCN (L = NCMe, acetonitrile)", "note": "The quartet of MoCl(NCMe) lies too close to its sextet to be sure of its spin. The quintet of MoCl⁻ lies too close to its septet to be sure of its spin.", "ωB97M-V": 0.2, "PBE0-D3(BJ)": 0.35, "r²SCAN-D4": 0.35, "B2GP-PLYP-D3(BJ)": 0.38, "CCSD(T)": 0.19}], "agreement": {"margin": 0.05, "all methods": {"on_each_member's_sign": {"agree": 3, "disagree": 0}, "on_each_pair's_order": {"agree": 1, "disagree": 0, "too_close_to_tell": 2}}, "PBE0-D3(BJ) against ωB97M-V": {"on_each_member's_sign": {"agree": 3, "disagree": 0}, "on_each_pair's_order": {"agree": 2, "disagree": 0, "too_close_to_tell": 1}, "mean_difference": 0.173, "mean_absolute_difference_as_percent_of_the_mean_size": 59.1, "mean_absolute_difference_in_changes_between_members_as_percent_of_their_mean_size": 33.3}, "r²SCAN-D4 against ωB97M-V": {"on_each_member's_sign": {"agree": 3, "disagree": 0}, "on_each_pair's_order": {"agree": 1, "disagree": 0, "too_close_to_tell": 2}, "mean_difference": 0.167, "mean_absolute_difference_as_percent_of_the_mean_size": 56.8, "mean_absolute_difference_in_changes_between_members_as_percent_of_their_mean_size": 85.2}, "B2GP-PLYP-D3(BJ) against ωB97M-V": {"on_each_member's_sign": {"agree": 3, "disagree": 0}, "on_each_pair's_order": {"agree": 2, "disagree": 0, "too_close_to_tell": 1}, "mean_difference": 0.203, "mean_absolute_difference_as_percent_of_the_mean_size": 69.3, "mean_absolute_difference_in_changes_between_members_as_percent_of_their_mean_size": 22.2}, "CCSD(T) against ωB97M-V": {"on_each_member's_sign": {"agree": 3, "disagree": 0}, "on_each_pair's_order": {"agree": 2, "disagree": 0, "too_close_to_tell": 1}, "mean_difference": -0.00667, "mean_absolute_difference_as_percent_of_the_mean_size": 6.8, "mean_absolute_difference_in_changes_between_members_as_percent_of_their_mean_size": 18.5}}}]}